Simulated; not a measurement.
{"formula": "La2YbPdPt2Sn3", "space_group": "Amm2", "property": "magnetic ground state among collinear orders", "method": {"name": "r²SCAN", "program": "dft", "known_error": "On compounds of Ce, Yb and the actinides in our tests, it told rightly whether a magnet has a net moment or is an antiferromagnet in 29 of 41, and gave moments to 30 of 43 that have no magnetic order. Its competing phases and elements may have used any of our builds. Put on one zero, their energies agreed within 0.13 meV per atom in nine of ten, but about one magnetic run in fifty ended in another state."}, "notes": ["The moments are spins alone, and a site's is that within a sphere whose radius is about 0.4 of its atom's shortest bond.", "The values with spin–orbit coupling rest on a further run, with no atom moved and the spins started along c. All the others leave it out.", "r²SCAN binds trivalent Yb too weakly, by about 0.6 eV for each Yb atom beyond its usual error, and divalent YbCl₂ by 0.4, in our tests against measurement. It also puts Yb's filled 4f levels too high, which narrows the gap of a compound of divalent Yb or closes it."], "caution": "Some of these results are doubtful; see the notes after them.", "values": {"magnetic_order": "antiferromagnetic", "kind_of_order_is_decided_in_this_method": false, "net_moment_μB_per_formula_unit": 0.0, "site_moments_μB": {"Yb": [0.28, -0.28]}, "with_spin_orbit": {"sizes_of_spin_moments_μB": {"Yb": 0.2}}, "without_it_on_the_same_k_points": {"sizes_of_spin_moments_μB": {"Yb": 0.29}}, "list_of_orders": [{"order": "the ground state's order (spins opposed in all of the Yb–Yb pairs at 4.17 Å and 2/3 at 7.60 Å)", "energy_meV_per_magnetic_atom": -1.4}, {"order": "spins opposed in none of the Yb–Yb pairs at 4.17 Å and 2/3 at 7.60 Å", "energy_meV_per_magnetic_atom": -1.4}, {"order": "parallel spins", "energy_meV_per_magnetic_atom": 0}, {"order": "spins opposed in all of the Yb–Yb pairs at 4.17 Å and none at 7.60 Å", "energy_meV_per_magnetic_atom": 0.0}]}, "structure": {"cell": {"a": 4.17, "b": 13.179, "c": 7.594}, "sites": [["La", "4d", 0, 0.2085, 0], ["Yb", "2a", 0, 0, 0.3783], ["Pd", "2a", 0, 0, 0.7876], ["Pt", "4e", 0.5, 0.1647, 0.2901], ["Sn", "2b", 0.5, 0, 0.0456], ["Sn", "4e", 0.5, 0.1215, 0.6612]], "relaxed_in": "r²SCAN", "starting_structure": "a calculated one from the Open Quantum Materials Database"}, "ground_state": {"method": "r²SCAN", "program": "dft", "energy_above_hull_meV_per_atom": 5}, "notes_on_the_results": {"notes": ["By their coarse meshes of k-points, the list's energies can be several meV off.", "The magnetic order is undecided, since the lowest states are too close to rank with confidence. The values are for one of them. Spins are opposed in all of the Yb–Yb pairs at 4.17 Å. The spins form alternating (111) layers, 3.5 Å apart. DFT often gives a metal weak moments that the real one lacks, so this one's may not be real.", "This is the lowest state found from seven collinear starts. The list's distances and energies, per Yb, are from rougher runs with fewer k-points, on the structure relaxed from parallel spins. With the full k-points, and relaxed only where that promised a gain, this state lies 1.1 meV per Yb below parallel spins. Relaxing this order promised next to no gain, so its structure is the one to which the parallel start relaxed. The list leaves out the state without moments, which lies at +8.3.", "Spin–orbit coupling takes the ground state's density of states at the Fermi level from 0.69 to 0.90 per eV per atom. So large a change may come from a sharp peak, and is then unreliable."]}}